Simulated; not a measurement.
{"formula": "Sr3WO6", "space_group": "P2_1/c", "property": "point defect", "of": {"defect": "Nb on W's site"}, "method": {"name": "DD-RSH-CAM supercell at one k-point, with the atoms held where r²SCAN left them after a search in PBEsol, and corrected for its size", "program": "VASP 6.6.1, with our DFT code for the band gap and the permittivities, and pydefect 0.10.1 for the correction", "known_error": "Four deep acceptors' levels were 0.4 to 1.2 eV deeper than measured."}, "notes": ["Charges from +1 to −1 were calculated, in a supercell of 80 atoms whose images lie 11.6 Å apart. There, at one mean-value k-point, away from Γ, VASP relaxed eleven defect structures with PBEsol, and then, with r²SCAN, the best at each charge that the defect held. A relaxation stops, often at its first step in the second functional, once it is predicted to gain under 4 meV more in the first or 8 meV in the second, and that gain is counted. One that runs out of steps may have up to 50 meV left. The size correction (after Kumagai and Oba) uses a static permittivity of 18 to 25 by axis.", "Where Nb has a partly filled d or f shell, its levels are less sure, since its structures and spins come from semilocal functionals, and a hybrid too can misplace such a shell.", "This Nb has no valence electron left to give once the defect's charge is −1, so at +1 the further holes are on the host's atoms. Only the nearest neighbours are listed, so longer bonds may be left out.", "The remaining notes are on the crystal's structure and ground state.", "In a wide-gap oxide of Ti, V, Nb, Ta, Mo or W, the gap in r²SCAN is typically 0 to 15% below the measured edge of absorption, by our tests."], "caution": "Some of these results are doubtful; see the notes after them.", "structure": {"cell": {"a": 5.821, "b": 6.07, "c": 10.18, "beta": 124.89}, "sites": [["Sr", "2a", 0, 0, 0], ["Sr", "4e", 0.2314, 0.0519, 0.7454], ["W", "2d", 0.5, 0, 0.5], ["O", "4e", 0.1858, 0.1731, 0.4552], ["O", "4e", 0.2697, 0.7371, 0.4355], ["O", "4e", 0.385, 0.0467, 0.2828]], "relaxed_in": "r²SCAN", "starting_structure": "a calculated one from the Materials Project"}, "values": {"host_band_gap_eV": 5.96, "stable_charges": null, "transition_levels": [{"charges": "+1/-1", "above_valence_band_eV": null, "below_conduction_band_eV": null}]}, "ground_state": {"method": "r²SCAN", "program": "our DFT code", "energy_above_hull_meV_per_atom": 6, "magnetic_order": "none"}, "notes_on_the_results": {"notes": ["VASP then ran DD-RSH-CAM on three of the defect's structures and on the perfect cell, with the atoms held. Those are the states that were stable in r²SCAN or might become so, with any other spin that lay lowest in PBEsol but that neither of the two could hold, and the hybrid hasn't tested any other charge. The valence-band top is the perfect cell's highest level, moved by r²SCAN's step from its k-point to the true top, and the gap of 6.0 eV is DD-RSH-CAM's by our DFT code. These values leave out spin–orbit coupling, which narrows the ground state's gap by 0.05 eV. DD-RSH-CAM's share of exact exchange falls from 100% at short range to 26% at long range, which is the inverse of the crystal's electronic permittivity, and is half way between at 0.3 Å. Where a band edge is made of d levels whose shell isn't full, DD-RSH-CAM's gap can be far too wide: by 1 to 3 eV in the monoxides from MnO to NiO (Liu et al., 2020, J. Phys.: Condens. Matter 32, 015502). In our tests it is 0.7 eV too wide in TiO₂, whose shell is empty, and in LiCoO₂, whose cobalt has no moment, it is 6.5 eV where HSE06 gives 4.2.", "The study in r²SCAN has these doubts. At a charge of +1, but for the move of the valence-band top to HSE06's, holes are bound hardly more deeply than in the perfect crystal, if at all, and may lie on the host. So that charge isn't counted. Whether a charge more positive than −1 is stable isn't known, since that turns on an energy that this method can't give. The hybrid ran only on its structures, so a level beside a charge of +1 isn't settled here either.", "As the Fermi level rises through the gap, the defect's charge seems to go from +1 to −1. (+1/−1) isn't settled, and came out 2.19 eV above the valence-band top and 3.76 eV below the conduction-band bottom. It takes more than one electron at once (negative U), and there the charge 0 lies 0.18 eV higher.", "Counting from the valence-band top, the study from r²SCAN's energies, in HSE06's gap of 4.5 eV, has (+1/−1) at 1.06 eV. That puts (+1/−1) 3.46 eV below HSE06's conduction-band bottom. Not all of that study's levels are settled.", "At a charge of −1, it has 6 O at 2.00 to 2.03 Å, where W had 6 O at 1.93 Å. At a charge of +1, it has 6 O at 1.89 to 2.20 Å, where W had 6 O at 1.93 Å, and one O atom has moved 0.9 Å off its site, and two O have formed a bond of 1.51 Å.", "At a charge of +1, DD-RSH-CAM leaves a force of 1.0 eV/Å, net of any in the perfect cell, on an atom, so that state might gain up to some tenths of an eV by relaxing.", "The remaining notes are on the crystal's structure and ground state.", "The crystal lies 6 meV per atom above another structure of this formula, one from the Materials Project in space group P1."]}, "run_times": {"this_property": ["Our DFT code, r²SCAN DFPT permittivity and Born charges with their ground state (20 atoms, 36 k-points, further k-points of its own for the field's response): 24 s on 16 vCPUs (AMD EPYC).", "Our DFT code, RPA@r²SCAN dielectric matrix at one q-point with its ground state (20 atoms, 2 k-points, 1,231 empty bands, 150 eV screening cutoff): 17 s on 16 vCPUs (AMD EPYC).", "Our DFT code, DD-RSH-CAM single point (20 atoms, 24 k-points): 78 s on 16 vCPUs (AMD EPYC).", "Our DFT code, DD-RSH-CAM's screened stand-in single point with band energies (20 atoms, 24 k-points, bands at 5 k-points): 72 s on 16 vCPUs (AMD EPYC).", "Our DFT code, r²SCAN single point (20 atoms, 36 k-points): 14 s on 4 vCPUs (AMD EPYC).", "Our DFT code, HSE06 single point with band energies (20 atoms, 24 k-points, bands at 5 k-points): 94 s on 16 vCPUs (AMD EPYC).", "Our DFT code, r²SCAN single point with band energies (20 atoms, 64 k-points, bands at 4 k-points): 21 s on 4 vCPUs (AMD EPYC).", "Our DFT code, r²SCAN DFPT Γ-point phonons, permittivity and Born charges with their ground state (20 atoms, 36 k-points, further k-points of its own for the field's response): 51 s on 16 vCPUs (AMD EPYC).", "pydefect, finite-size charge corrections, 12 runs: 2 to 3 s each on 4 vCPUs, summing to 26 s.", "Its runs, timed or not, include those on the perfect crystal, and the semilocal search for the defect's structures."]}}